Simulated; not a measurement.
{"formula": "Zr2Cu3Zn4", "space_group": "Fmmm", "property": "relaxed structure and formation energy", "method": {"name": "r²SCAN", "program": "dft", "known_error": "On alloys and other crystals with few anions or none in our tests, it missed measured formation enthalpies by 0.05 eV per atom and volumes by 1.5% on average. Its competing phases and elements may have used any of our builds. Put on one zero, their energies agreed within 0.13 meV per atom in nine of ten, but about one magnetic run in fifty ended in another state."}, "notes": ["A learned potential took the relaxation's first steps, and DFT finished it. No distortion of lower symmetry was looked for, except any that an order of spins or orbitals brings, so the crystal may be unstable against one.", "The hull is built from a list of measured and predicted phases of these elements, in the same method. Most of those were relaxed by a learned potential and then loosely by DFT, which in a few left the potential's cell as it was.", "In our tests the cohesive energies of 22 transition metals missed by 0.4 eV per atom on average, and a compound carries its elements' errors in proportion.", "The states at the Fermi level are averaged over about 0.1 eV.", "A label such as Cu1 counts that element's sites, in the structure's order.", "The formation energy is relative to ω-Zr (lower in r²SCAN than its usual form), fcc Cu and hcp Zn.", "Our list of phases has no other structure of this formula, so none was compared."], "structure": {"cell": {"a": 4.912, "b": 8.538, "c": 12.885}, "sites": [["Zr", "8i", 0, 0, 0.3786], ["Cu", "4a", 0, 0, 0], ["Cu", "8e", 0.25, 0.25, 0], ["Zn", "16m", 0, 0.1617, 0.1687]], "relaxed_in": "r²SCAN", "before_relaxation": {"source": "a calculated one from the Alexandria database", "space_group": "Fmmm", "cell": {"a": 4.97, "b": 8.613, "c": 13.071}, "sites": [["Zr", "8i", 0, 0, 0.3805], ["Cu", "4a", 0, 0, 0], ["Cu", "8e", 0.25, 0.25, 0], ["Zn", "16m", 0, 0.1608, 0.1696]]}}, "values": {"formation_energy_eV_per_atom": -0.17, "energy_above_hull_meV_per_atom": 99, "cohesive_energy_eV_per_atom": 3.39, "band_gap_eV": 0.0, "states_at_fermi_level_per_eV_per_atom": 0.57, "unenhanced_sommerfeld_coefficient_mJ_per_K2_per_mol_of_atoms": 1.34, "density_g_per_cm3": 7.8, "volume_Å3_per_atom": 15.01, "magnetic_order": "none", "dimensions_of_bonding": 3, "is_polar": false, "nearest_neighbours_Å": {"Cu–Cu": 2.46, "Cu–Zn": 2.58, "Zr–Zn": 2.88}, "neighbours": {"Zr": "8 Zn (4 at 2.88, 2 at 2.95 and 2 at 3.04 Å), 6 Cu (2 at 2.91 and 4 at 2.92 Å) and 1 Zr at 3.13 Å", "Cu1": "4 Cu at 2.46 Å, 4 Zn at 2.58 Å and 4 Zr at 2.91 Å [icosahedron]", "Cu2": "4 Cu at 2.46 Å, 4 Zn at 2.61 Å and 4 Zr at 2.92 Å [icosahedron]", "Zn": "3 Cu (1 at 2.58 and 2 at 2.61 Å), 6 Zn at 2.58 to 3.23 Å and 4 Zr (2 at 2.88, 1 at 2.95 and 1 at 3.04 Å)"}, "lowest_mixture_of_other_formulas": [{"formula": "Zr6Cu7Zn16", "space_group": "Fm-3m", "share_of_atoms": 0.644, "formation_energy_eV_per_atom": -0.281, "structure_is_from": "the Materials Project"}, {"formula": "ZrCu2Zn", "space_group": "Fm-3m", "share_of_atoms": 0.356, "formation_energy_eV_per_atom": -0.248, "structure_is_from": "the Materials Project"}], "energy_above_that_mixture_meV_per_atom": 99}, "notes_on_the_results": {"notes": ["No lower state came from starting with parallel or opposed spins."]}, "run_times": {"relaxation_and_ground_state": ["The learned potential PET-MAD, first guess at the structure, which DFT may not use (9 atoms): 10 s on 4 vCPUs (AMD EPYC).", "r²SCAN single point, 7 runs (9 atoms): from 11 s (240 k-points, light settings) to 34 s (240 k-points, spin-polarised, light settings) on 4 vCPUs (Intel Xeon), summing to 2.9 min.", "r²SCAN single point, 4 runs (18 atoms, 120 k-points, spin-polarised, light settings): 11 to 26 s each on 16 vCPUs (AMD EPYC), summing to 66 s.", "r²SCAN relaxation (9 atoms, 324 k-points, 5 steps): 8 s on 16 vCPUs (AMD EPYC).", "r²SCAN single point with band energies (9 atoms, 324 k-points, bands at 282 k-points): 24 s on 16 vCPUs (Intel Xeon).", "Together these used 38 vCPU-minutes."]}}